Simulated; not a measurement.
{"formula": "V12NiSi3", "space_group": "Pmmm", "property": "electric field gradients and quadrupole couplings", "method": {"name": "r²SCAN", "program": "our DFT code", "known_error": "In our tests on 74 crystals, none a known magnet or with a U, 83 quadrupole couplings lay typically 10% from the measured ones, but small ones can be far off, and in four salts with nearly degenerate d orbitals Fe's Mössbauer splittings were mostly 1.6 to 3 times too large."}, "notes": ["The gradients are for atoms at rest. Vzz is the tensor's principal value of largest size. A coupling is the size of eQVzz/h, for the isotope's tabulated quadrupole moment Q (Stone, IAEA, INDC(NDS)-0833, 2021). A site's number counts its element's sites in the structure's order.", "The gradient at Ni is less sure than the known error says. In our repeats of gradients over 0.3 × 10²¹ V/m² that passed our other checks, our DFT code's and VASP's sizes differed by over a quarter at 17 of 48 sites of Ni and 12 of 44 of Ir, against 4% of all others.", "The gradients are those of the magnetic state, whose order, uneven filling of the orbitals or slight distortion can give a site a gradient or an asymmetry that the structure's symmetry forbids. Where it makes a site's atoms differ, the largest is given. An NQR line leaves out the hyperfine field of that order, which would split it."], "caution": "Some of these results are doubtful; see the notes after them.", "structure": {"cell": {"a": 4.65, "b": 4.676, "c": 9.344}, "sites": [["V", "2m", 0, 0.2527, 0], ["V", "2n", 0, 0.2453, 0.5], ["V", "2s", 0.5, 0, 0.1175], ["V", "2s", 0.5, 0, 0.3695], ["V", "4x", 0.2483, 0.5, 0.2496], ["Ni", "1f", 0.5, 0.5, 0], ["Si", "1h", 0.5, 0.5, 0.5], ["Si", "2q", 0, 0, 0.2507]], "relaxed_in": "r²SCAN", "starting_structure": "a calculated one from the Alexandria database"}, "values": {"sites": {"V1": {"Vzz_1e21_V_per_m2": -1.65, "asymmetry": 0.53, "Vzz_axis": "along a", "isotope": "51V", "quadrupole_coupling_size_MHz": 2.07, "highest_NQR_line_MHz": 0.431}, "V2": {"Vzz_1e21_V_per_m2": 3.17, "asymmetry": 0.04, "Vzz_axis": "along b (towards a neighbouring V)", "isotope": "51V", "quadrupole_coupling_size_MHz": 3.98, "highest_NQR_line_MHz": 0.854}, "V3": {"Vzz_1e21_V_per_m2": 5.47, "asymmetry": 0.09, "Vzz_axis": "along c (towards a neighbouring V)", "isotope": "51V", "quadrupole_coupling_size_MHz": 6.88, "highest_NQR_line_MHz": 1.47}, "V4": {"Vzz_1e21_V_per_m2": 0.92, "asymmetry": 0.7, "Vzz_axis": "along c (towards a neighbouring V)", "isotope": "51V", "quadrupole_coupling_size_MHz": 1.16, "highest_NQR_line_MHz": 0.235}, "V5": {"Vzz_1e21_V_per_m2": 3.14, "asymmetry": 0.04, "Vzz_axis": "towards a neighbouring V", "isotope": "51V", "quadrupole_coupling_size_MHz": 3.94, "highest_NQR_line_MHz": 0.845}, "Ni": {"Vzz_1e21_V_per_m2": -1.58, "asymmetry": 0.08, "isotope": "61Ni", "quadrupole_coupling_size_MHz": 6.2, "highest_NQR_line_MHz": 3.1}, "Si1": {"Vzz_1e21_V_per_m2": 0.31, "asymmetry": 0.81}, "Si2": {"Vzz_1e21_V_per_m2": -0.09, "asymmetry": 0.86}}}, "ground_state": {"method": "r²SCAN", "program": "our DFT code", "energy_above_hull_meV_per_atom": 8, "magnetic_order": "antiferromagnetic", "kind_of_order_is_decided_in_this_method": false}, "notes_on_the_results": {"notes": ["By Löwdin's projections, V2's d orbitals hold 4.08 electrons, and dxy + dx²−y² − (dxz + dyz)/2 − dz² is −0.15, with z along the axis of Vzz; V3's d orbitals hold 4.09 electrons, and dxy + dx²−y² − (dxz + dyz)/2 − dz² is −0.28, with z along the axis of Vzz; V5's d orbitals hold 4.07 electrons, and dxy + dx²−y² − (dxz + dyz)/2 − dz² is −0.19, with z along the axis of Vzz. These counts move charge from anions to cations, so they compare only between sites with like neighbours, and to about 0.03 electron. A positive imbalance makes Vzz more positive, but uneven p orbitals, which aren't counted, often outweigh it.", "At Ni, Si1 and Si2, a coarser mesh of k-points may change the gradient by up to a quarter, or by 0.04 × 10²¹ V/m² where it is small.", "Where the asymmetry is near 1, Vzz's sign and axis say little.", "The remaining notes are on the crystal's structure and ground state.", "The magnetic order is undecided, since the lowest states are too close to rank with confidence. DFT often gives a metal weak moments that the real one lacks, so this one's may not be real."]}, "run_times": {"this_property": ["Our DFT code, r²SCAN single point with electric field gradients, 2 runs (32 atoms, spin-polarised): 99 s (140 k-points) and 3.4 min (256 k-points) on 16 vCPUs (AMD EPYC).", "Our DFT code, r²SCAN single point (32 atoms, 256 k-points, spin-polarised): 3.5 min on 16 vCPUs (AMD EPYC).", "Together these used 2.3 vCPU-hours."]}}